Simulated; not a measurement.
{"formula": "TlGeClF2", "space_group": "P2_1/m", "property": "effective masses", "method": {"name": "r²SCAN+rVV10 without spin–orbit coupling or phonons, as the bare bands' conductivity masses, averaged over each edge's carriers at 300 K", "program": "The DFT code and BoltzTraP2 26.3.1", "known_error": "Without spin–orbit coupling, masses in compounds of Tl, Pb, Bi, Po or At can be far off, and in our tests on two lead chalcogenides were about four times the measured ones or more."}, "notes": ["A carrier's mass is the harmonic mean over directions.", "The distance to the next band is the least at one k-point, among the states within 0.1 eV of the edge.", "Spin–orbit coupling on its heavy atoms can change the masses markedly.", "Coordinates of k are in the reciprocal axes of the conventional cell.", "The remaining notes are on the crystal's structure and ground state.", "Without spin–orbit coupling, the gap in r²SCAN+rVV10 of a halide of Tl or Pb is typically about 10% too narrow.", "With spin–orbit coupling a gap in r²SCAN+rVV10 is usually too narrow, so it needn't be nearer the real one than the gap without."], "structure": {"cell": {"a": 5.458, "b": 5.954, "c": 7.191, "beta": 111.51}, "sites": [["Tl", "2e", 0.1924, 0.25, 0.3351], ["Ge", "2e", 0.3516, 0.25, 0.885], ["Cl", "2e", 0.773, 0.25, 0.8439], ["F", "4f", 0.2304, 0.0297, 0.6953]], "relaxed_in": "r²SCAN+rVV10", "starting_structure": "a calculated one, made by putting other elements into a structure from the Materials Project or the Crystallography Open Database and relaxing it with the learned potential PET-OMat"}, "values": {"electron_mass_mₑ": 1.1, "electron_masses_by_direction_mₑ": {"along b": 0.95, "at 19° from the normal to the bc plane": 1.1, "at 19° from c": 1.2}, "electron_density_of_states_mass_mₑ": 2.9, "effective_density_of_conduction_states_at_300_K_per_cm3": 1.2e+20, "conduction_bottom_at": "near k = (0.43, 0.43, 0.06)", "distance_to_the_next_conduction_band_eV": 0.0, "hole_mass_mₑ": 1.1, "hole_masses_by_direction_mₑ": {"at 14° from a": 0.66, "at 14° from the normal to the ab plane": 1.2, "along b": 3.3}, "hole_density_of_states_mass_mₑ": 1.4, "effective_density_of_valence_states_at_300_K_per_cm3": 4e+19, "valence_top_at": "zone-boundary point k = (0.5, 0, 0)", "distance_to_the_next_valence_band_eV": 0.02}, "ground_state": {"method": "r²SCAN+rVV10", "program": "dft", "energy_above_hull_meV_per_atom": 57, "magnetic_order": "none"}, "run_times": {"this_property": ["r²SCAN+rVV10 single point with band energies, 5 runs (10 atoms, 48 k-points): from 6 s (bands at 320 k-points) to 16 s (bands at 261 k-points) on 16 vCPUs, summing to 56 s.", "r²SCAN+rVV10 single point with band energies (10 atoms, 48 k-points, bands at 1 k-point): 11 s on 4 vCPUs (Intel Xeon).", "BoltzTraP2, band interpolation and Boltzmann transport (10 atoms, 6 bands, 575 irreducible k-points): 5 s on 4 vCPUs (Intel Xeon).", "Together these used 16 vCPU-minutes."]}}